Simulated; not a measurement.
{"series": "A molecule breaks one of a surface atom's bonds (the etchant: H₂O; the surface: Si₀.₅Ge₀.₅(100)-(2×1), with one H on each dimer atom; the site: 6; the bond: to *Si (a back bond); the atom's end groups: (OH); the atom's bonds to the solid: 3)", "what_changes": "the proton's relay", "about": "These values are gathered from the members' own records, and the series may have further members that aren't given here. A pair of members is compared in the methods that have both. The methods disagree on it if two put it in opposite orders, each by more than any stated margin, and it's otherwise too close to tell if one is within that margin. Signs are counted likewise. A percentage is null where the mean size is within the margin. Agreement between methods doesn't show that they're right.", "quantities": [{"quantity": "the barrier from the lowest earlier minimum on the surface to the saddle, in eV", "methods_and_checks": ["Plane-wave PAW DFT on slabs in VASP 6.6.1, with no zero-point terms. A learned potential proposed the structures, r²SCAN+rVV10 converged them, and any other method is a single point on those. Where 17 saddles from the same search were set against experiments, mostly for small molecules on silicon and metals, r²SCAN+rVV10's energy from the gas was off by 0.38 eV on average (70% of their mean size), and too low in 16. Against seven measured activation energies of eliminations from silanes, halodisilanes and germanes in the gas, r²SCAN+rVV10 with zero-point terms was off by 0.18 eV on average (8%), and missed our mark on the changes between like reactions (0.28 eV off, or about 100% of their mean size). On those molecules ωB97M-V (7%) and CCSD(T) (5%) met our marks. The highest step of one atom's removal didn't predict the measured activation energies of eight whole etches of Si and SiO₂, and missed our mark. Three of those, all by halogens or their atoms, had a stage for which no path to a stable product was found, and the other five were off by 0.8 eV on average (about 80%). These checks, and any counts of repeated searches, are from calculations in our DFT code, another code. The quickest 26 of 28 steps that were searched afresh in both codes had the same sort of outcome, though in one a search found only a part of the path. Their r²SCAN+rVV10 barriers and other energies differed by a mean 0.018 eV (under 2%), and by at most 0.05 eV but for two reaction energies (0.13 and 0.28 eV), whose searches probably found different products. The other 2 weren't compared. RPBE has no dispersion term, so can put a state that dispersion binds, as it does a large adsorbed molecule, far too high. The methods' agreement is therefore also counted without it. A value “on a cluster” is a hybrid's on the slab, corrected to the named method on a cluster that is cut from it, and so isn't independent of that hybrid's."], "members": [{"member": "H₂O", "note": "Its own record lists a doubt.", "r²SCAN+rVV10": 1.55, "HSE06-D3(BJ)": 1.65, "rev-vdW-DF2": 1.5, "RPBE": 1.86, "ωB97M-V on a cluster": 1.7}, {"member": "none", "note": "Its own record lists a doubt.", "r²SCAN+rVV10": 1.56, "HSE06-D3(BJ)": 1.59, "rev-vdW-DF2": 1.51, "RPBE": 1.68, "ωB97M-V on a cluster": 1.61}], "agreement": {"margin": 0.03, "all methods but RPBE and ωB97M-V on a cluster": {"on_each_member's_sign": {"agree": 2, "disagree": 0}, "on_each_pair's_order": {"agree": 0, "disagree": 0, "too_close_to_tell": 1}}, "all methods": {"on_each_member's_sign": {"agree": 2, "disagree": 0}, "on_each_pair's_order": {"agree": 0, "disagree": 0, "too_close_to_tell": 1}}, "HSE06-D3(BJ) against r²SCAN+rVV10": {"on_each_member's_sign": {"agree": 2, "disagree": 0}, "on_each_pair's_order": {"agree": 0, "disagree": 0, "too_close_to_tell": 1}, "mean_difference": 0.065, "mean_absolute_difference_as_percent_of_the_mean_size": 4.2, "mean_absolute_difference_in_changes_between_members_as_percent_of_their_mean_size": null}, "rev-vdW-DF2 against r²SCAN+rVV10": {"on_each_member's_sign": {"agree": 2, "disagree": 0}, "on_each_pair's_order": {"agree": 0, "disagree": 0, "too_close_to_tell": 1}, "mean_difference": -0.05, "mean_absolute_difference_as_percent_of_the_mean_size": 3.2, "mean_absolute_difference_in_changes_between_members_as_percent_of_their_mean_size": null}, "RPBE against r²SCAN+rVV10": {"on_each_member's_sign": {"agree": 2, "disagree": 0}, "on_each_pair's_order": {"agree": 0, "disagree": 0, "too_close_to_tell": 1}, "mean_difference": 0.215, "mean_absolute_difference_as_percent_of_the_mean_size": 13.8, "mean_absolute_difference_in_changes_between_members_as_percent_of_their_mean_size": null}, "ωB97M-V on a cluster against r²SCAN+rVV10": {"on_each_member's_sign": {"agree": 2, "disagree": 0}, "on_each_pair's_order": {"agree": 0, "disagree": 0, "too_close_to_tell": 1}, "mean_difference": 0.1, "mean_absolute_difference_as_percent_of_the_mean_size": 6.4, "mean_absolute_difference_in_changes_between_members_as_percent_of_their_mean_size": null}}}, {"quantity": "the largest rise on the whole way from the reactants to the products, any desorption included, in eV", "methods_and_checks": ["Plane-wave PAW DFT on slabs in VASP 6.6.1, with no zero-point terms. A learned potential proposed the structures, r²SCAN+rVV10 converged them, and any other method is a single point on those. Where 17 saddles from the same search were set against experiments, mostly for small molecules on silicon and metals, r²SCAN+rVV10's energy from the gas was off by 0.38 eV on average (70% of their mean size), and too low in 16. Against seven measured activation energies of eliminations from silanes, halodisilanes and germanes in the gas, r²SCAN+rVV10 with zero-point terms was off by 0.18 eV on average (8%), and missed our mark on the changes between like reactions (0.28 eV off, or about 100% of their mean size). On those molecules ωB97M-V (7%) and CCSD(T) (5%) met our marks. The highest step of one atom's removal didn't predict the measured activation energies of eight whole etches of Si and SiO₂, and missed our mark. Three of those, all by halogens or their atoms, had a stage for which no path to a stable product was found, and the other five were off by 0.8 eV on average (about 80%). These checks, and any counts of repeated searches, are from calculations in our DFT code, another code. The quickest 26 of 28 steps that were searched afresh in both codes had the same sort of outcome, though in one a search found only a part of the path. Their r²SCAN+rVV10 barriers and other energies differed by a mean 0.018 eV (under 2%), and by at most 0.05 eV but for two reaction energies (0.13 and 0.28 eV), whose searches probably found different products. The other 2 weren't compared. RPBE has no dispersion term, so can put a state that dispersion binds, as it does a large adsorbed molecule, far too high. The methods' agreement is therefore also counted without it. A value “on a cluster” is a hybrid's on the slab, corrected to the named method on a cluster that is cut from it, and so isn't independent of that hybrid's."], "members": [{"member": "H₂O", "note": "Its own record lists a doubt.", "r²SCAN+rVV10": 1.55, "HSE06-D3(BJ)": 1.65, "rev-vdW-DF2": 1.5, "RPBE": 1.86, "ωB97M-V on a cluster": 1.7}, {"member": "none", "note": "Its own record lists a doubt.", "r²SCAN+rVV10": 1.56, "HSE06-D3(BJ)": 1.59, "rev-vdW-DF2": 1.51, "RPBE": 1.68, "ωB97M-V on a cluster": 1.61}], "agreement": {"margin": 0.03, "all methods but RPBE and ωB97M-V on a cluster": {"on_each_member's_sign": {"agree": 2, "disagree": 0}, "on_each_pair's_order": {"agree": 0, "disagree": 0, "too_close_to_tell": 1}}, "all methods": {"on_each_member's_sign": {"agree": 2, "disagree": 0}, "on_each_pair's_order": {"agree": 0, "disagree": 0, "too_close_to_tell": 1}}, "HSE06-D3(BJ) against r²SCAN+rVV10": {"on_each_member's_sign": {"agree": 2, "disagree": 0}, "on_each_pair's_order": {"agree": 0, "disagree": 0, "too_close_to_tell": 1}, "mean_difference": 0.065, "mean_absolute_difference_as_percent_of_the_mean_size": 4.2, "mean_absolute_difference_in_changes_between_members_as_percent_of_their_mean_size": null}, "rev-vdW-DF2 against r²SCAN+rVV10": {"on_each_member's_sign": {"agree": 2, "disagree": 0}, "on_each_pair's_order": {"agree": 0, "disagree": 0, "too_close_to_tell": 1}, "mean_difference": -0.05, "mean_absolute_difference_as_percent_of_the_mean_size": 3.2, "mean_absolute_difference_in_changes_between_members_as_percent_of_their_mean_size": null}, "RPBE against r²SCAN+rVV10": {"on_each_member's_sign": {"agree": 2, "disagree": 0}, "on_each_pair's_order": {"agree": 0, "disagree": 0, "too_close_to_tell": 1}, "mean_difference": 0.215, "mean_absolute_difference_as_percent_of_the_mean_size": 13.8, "mean_absolute_difference_in_changes_between_members_as_percent_of_their_mean_size": null}, "ωB97M-V on a cluster against r²SCAN+rVV10": {"on_each_member's_sign": {"agree": 2, "disagree": 0}, "on_each_pair's_order": {"agree": 0, "disagree": 0, "too_close_to_tell": 1}, "mean_difference": 0.1, "mean_absolute_difference_as_percent_of_the_mean_size": 6.4, "mean_absolute_difference_in_changes_between_members_as_percent_of_their_mean_size": null}}}, {"quantity": "the saddle's energy from the gas, in eV", "methods_and_checks": ["Plane-wave PAW DFT on slabs in VASP 6.6.1, with no zero-point terms. A learned potential proposed the structures, r²SCAN+rVV10 converged them, and any other method is a single point on those. Where 17 saddles from the same search were set against experiments, mostly for small molecules on silicon and metals, r²SCAN+rVV10's energy from the gas was off by 0.38 eV on average (70% of their mean size), and too low in 16. Against seven measured activation energies of eliminations from silanes, halodisilanes and germanes in the gas, r²SCAN+rVV10 with zero-point terms was off by 0.18 eV on average (8%), and missed our mark on the changes between like reactions (0.28 eV off, or about 100% of their mean size). On those molecules ωB97M-V (7%) and CCSD(T) (5%) met our marks. The highest step of one atom's removal didn't predict the measured activation energies of eight whole etches of Si and SiO₂, and missed our mark. Three of those, all by halogens or their atoms, had a stage for which no path to a stable product was found, and the other five were off by 0.8 eV on average (about 80%). These checks, and any counts of repeated searches, are from calculations in our DFT code, another code. The quickest 26 of 28 steps that were searched afresh in both codes had the same sort of outcome, though in one a search found only a part of the path. Their r²SCAN+rVV10 barriers and other energies differed by a mean 0.018 eV (under 2%), and by at most 0.05 eV but for two reaction energies (0.13 and 0.28 eV), whose searches probably found different products. The other 2 weren't compared. RPBE has no dispersion term, so can put a state that dispersion binds, as it does a large adsorbed molecule, far too high. The methods' agreement is therefore also counted without it. A value “on a cluster” is a hybrid's on the slab, corrected to the named method on a cluster that is cut from it, and so isn't independent of that hybrid's."], "members": [{"member": "H₂O", "note": "Its own record lists a doubt.", "r²SCAN+rVV10": 0.56, "HSE06-D3(BJ)": 0.75, "rev-vdW-DF2": 0.6, "RPBE": 1.58, "ωB97M-V on a cluster": 0.82}, {"member": "none", "note": "Its own record lists a doubt.", "r²SCAN+rVV10": 1.05, "HSE06-D3(BJ)": 1.12, "rev-vdW-DF2": 1.05, "RPBE": 1.54, "ωB97M-V on a cluster": 1.15}], "agreement": {"margin": 0.03, "all methods but RPBE and ωB97M-V on a cluster": {"on_each_member's_sign": {"agree": 2, "disagree": 0}, "on_each_pair's_order": {"agree": 1, "disagree": 0}}, "all methods": {"on_each_member's_sign": {"agree": 2, "disagree": 0}, "on_each_pair's_order": {"agree": 0, "disagree": 1}}, "HSE06-D3(BJ) against r²SCAN+rVV10": {"on_each_member's_sign": {"agree": 2, "disagree": 0}, "on_each_pair's_order": {"agree": 1, "disagree": 0}, "mean_difference": 0.13, "mean_absolute_difference_as_percent_of_the_mean_size": 16.1, "mean_absolute_difference_in_changes_between_members_as_percent_of_their_mean_size": 24.5}, "rev-vdW-DF2 against r²SCAN+rVV10": {"on_each_member's_sign": {"agree": 2, "disagree": 0}, "on_each_pair's_order": {"agree": 1, "disagree": 0}, "mean_difference": 0.02, "mean_absolute_difference_as_percent_of_the_mean_size": 2.5, "mean_absolute_difference_in_changes_between_members_as_percent_of_their_mean_size": 8.2}, "RPBE against r²SCAN+rVV10": {"on_each_member's_sign": {"agree": 2, "disagree": 0}, "on_each_pair's_order": {"agree": 0, "disagree": 1}, "mean_difference": 0.755, "mean_absolute_difference_as_percent_of_the_mean_size": 93.8, "mean_absolute_difference_in_changes_between_members_as_percent_of_their_mean_size": 108.2}, "ωB97M-V on a cluster against r²SCAN+rVV10": {"on_each_member's_sign": {"agree": 2, "disagree": 0}, "on_each_pair's_order": {"agree": 1, "disagree": 0}, "mean_difference": 0.18, "mean_absolute_difference_as_percent_of_the_mean_size": 22.4, "mean_absolute_difference_in_changes_between_members_as_percent_of_their_mean_size": 32.7}}}, {"quantity": "the adsorption energy, in eV", "methods_and_checks": ["Plane-wave PAW DFT on slabs in VASP 6.6.1, with no zero-point terms. A learned potential proposed the structures, r²SCAN+rVV10 converged them, and any other method is a single point on those. Where 17 saddles from the same search were set against experiments, mostly for small molecules on silicon and metals, r²SCAN+rVV10's energy from the gas was off by 0.38 eV on average (70% of their mean size), and too low in 16. Against seven measured activation energies of eliminations from silanes, halodisilanes and germanes in the gas, r²SCAN+rVV10 with zero-point terms was off by 0.18 eV on average (8%), and missed our mark on the changes between like reactions (0.28 eV off, or about 100% of their mean size). On those molecules ωB97M-V (7%) and CCSD(T) (5%) met our marks. The highest step of one atom's removal didn't predict the measured activation energies of eight whole etches of Si and SiO₂, and missed our mark. Three of those, all by halogens or their atoms, had a stage for which no path to a stable product was found, and the other five were off by 0.8 eV on average (about 80%). These checks, and any counts of repeated searches, are from calculations in our DFT code, another code. The quickest 26 of 28 steps that were searched afresh in both codes had the same sort of outcome, though in one a search found only a part of the path. Their r²SCAN+rVV10 barriers and other energies differed by a mean 0.018 eV (under 2%), and by at most 0.05 eV but for two reaction energies (0.13 and 0.28 eV), whose searches probably found different products. The other 2 weren't compared. RPBE has no dispersion term, so can put a state that dispersion binds, as it does a large adsorbed molecule, far too high. The methods' agreement is therefore also counted without it. A value “on a cluster” is a hybrid's on the slab, corrected to the named method on a cluster that is cut from it, and so isn't independent of that hybrid's."], "members": [{"member": "H₂O", "note": "Its own record lists a doubt.", "r²SCAN+rVV10": -1.0, "HSE06-D3(BJ)": -0.9, "rev-vdW-DF2": -0.9, "RPBE": -0.28, "ωB97M-V on a cluster": -0.88}, {"member": "none", "note": "Its own record lists a doubt.", "r²SCAN+rVV10": -0.51, "HSE06-D3(BJ)": -0.48, "rev-vdW-DF2": -0.47, "RPBE": -0.14, "ωB97M-V on a cluster": -0.45}], "agreement": {"margin": 0.03, "all methods but RPBE and ωB97M-V on a cluster": {"on_each_member's_sign": {"agree": 2, "disagree": 0}, "on_each_pair's_order": {"agree": 1, "disagree": 0}}, "all methods": {"on_each_member's_sign": {"agree": 2, "disagree": 0}, "on_each_pair's_order": {"agree": 1, "disagree": 0}}, "HSE06-D3(BJ) against r²SCAN+rVV10": {"on_each_member's_sign": {"agree": 2, "disagree": 0}, "on_each_pair's_order": {"agree": 1, "disagree": 0}, "mean_difference": 0.065, "mean_absolute_difference_as_percent_of_the_mean_size": 8.6, "mean_absolute_difference_in_changes_between_members_as_percent_of_their_mean_size": 14.3}, "rev-vdW-DF2 against r²SCAN+rVV10": {"on_each_member's_sign": {"agree": 2, "disagree": 0}, "on_each_pair's_order": {"agree": 1, "disagree": 0}, "mean_difference": 0.07, "mean_absolute_difference_as_percent_of_the_mean_size": 9.3, "mean_absolute_difference_in_changes_between_members_as_percent_of_their_mean_size": 12.2}, "RPBE against r²SCAN+rVV10": {"on_each_member's_sign": {"agree": 2, "disagree": 0}, "on_each_pair's_order": {"agree": 1, "disagree": 0}, "mean_difference": 0.545, "mean_absolute_difference_as_percent_of_the_mean_size": 72.2, "mean_absolute_difference_in_changes_between_members_as_percent_of_their_mean_size": 71.4}, "ωB97M-V on a cluster against r²SCAN+rVV10": {"on_each_member's_sign": {"agree": 2, "disagree": 0}, "on_each_pair's_order": {"agree": 1, "disagree": 0}, "mean_difference": 0.09, "mean_absolute_difference_as_percent_of_the_mean_size": 11.9, "mean_absolute_difference_in_changes_between_members_as_percent_of_their_mean_size": 12.2}}}, {"quantity": "the reaction energy, in eV", "methods_and_checks": ["Plane-wave PAW DFT on slabs in VASP 6.6.1, with no zero-point terms. A learned potential proposed the structures, r²SCAN+rVV10 converged them, and any other method is a single point on those. Where 17 saddles from the same search were set against experiments, mostly for small molecules on silicon and metals, r²SCAN+rVV10's energy from the gas was off by 0.38 eV on average (70% of their mean size), and too low in 16. Against seven measured activation energies of eliminations from silanes, halodisilanes and germanes in the gas, r²SCAN+rVV10 with zero-point terms was off by 0.18 eV on average (8%), and missed our mark on the changes between like reactions (0.28 eV off, or about 100% of their mean size). On those molecules ωB97M-V (7%) and CCSD(T) (5%) met our marks. The highest step of one atom's removal didn't predict the measured activation energies of eight whole etches of Si and SiO₂, and missed our mark. Three of those, all by halogens or their atoms, had a stage for which no path to a stable product was found, and the other five were off by 0.8 eV on average (about 80%). These checks, and any counts of repeated searches, are from calculations in our DFT code, another code. The quickest 26 of 28 steps that were searched afresh in both codes had the same sort of outcome, though in one a search found only a part of the path. Their r²SCAN+rVV10 barriers and other energies differed by a mean 0.018 eV (under 2%), and by at most 0.05 eV but for two reaction energies (0.13 and 0.28 eV), whose searches probably found different products. The other 2 weren't compared. RPBE has no dispersion term, so can put a state that dispersion binds, as it does a large adsorbed molecule, far too high. The methods' agreement is therefore also counted without it. A value “on a cluster” is a hybrid's on the slab, corrected to the named method on a cluster that is cut from it, and so isn't independent of that hybrid's. A relay comes back unchanged, so it can't change this energy. Any differences here only show which forms of the surface and the product each case's search found."], "members": [{"member": "H₂O", "note": "Its own record lists a doubt.", "r²SCAN+rVV10": -0.5, "HSE06-D3(BJ)": -0.31, "rev-vdW-DF2": -0.39, "RPBE": 0.06, "ωB97M-V on a cluster": -0.51}, {"member": "none", "note": "Its own record lists a doubt.", "r²SCAN+rVV10": -0.5, "HSE06-D3(BJ)": -0.31, "rev-vdW-DF2": -0.39, "RPBE": 0.06, "ωB97M-V on a cluster": -0.52}], "agreement": {"margin": 0.03, "all methods but RPBE and ωB97M-V on a cluster": {"on_each_member's_sign": {"agree": 2, "disagree": 0}, "on_each_pair's_order": {"agree": 0, "disagree": 0, "too_close_to_tell": 1}}, "all methods": {"on_each_member's_sign": {"agree": 0, "disagree": 2}, "on_each_pair's_order": {"agree": 0, "disagree": 0, "too_close_to_tell": 1}}, "HSE06-D3(BJ) against r²SCAN+rVV10": {"on_each_member's_sign": {"agree": 2, "disagree": 0}, "on_each_pair's_order": {"agree": 0, "disagree": 0, "too_close_to_tell": 1}, "mean_difference": 0.19, "mean_absolute_difference_as_percent_of_the_mean_size": 38.0, "mean_absolute_difference_in_changes_between_members_as_percent_of_their_mean_size": null}, "rev-vdW-DF2 against r²SCAN+rVV10": {"on_each_member's_sign": {"agree": 2, "disagree": 0}, "on_each_pair's_order": {"agree": 0, "disagree": 0, "too_close_to_tell": 1}, "mean_difference": 0.11, "mean_absolute_difference_as_percent_of_the_mean_size": 22.0, "mean_absolute_difference_in_changes_between_members_as_percent_of_their_mean_size": null}, "RPBE against r²SCAN+rVV10": {"on_each_member's_sign": {"agree": 0, "disagree": 2}, "on_each_pair's_order": {"agree": 0, "disagree": 0, "too_close_to_tell": 1}, "mean_difference": 0.56, "mean_absolute_difference_as_percent_of_the_mean_size": 112.0, "mean_absolute_difference_in_changes_between_members_as_percent_of_their_mean_size": null}, "ωB97M-V on a cluster against r²SCAN+rVV10": {"on_each_member's_sign": {"agree": 2, "disagree": 0}, "on_each_pair's_order": {"agree": 0, "disagree": 0, "too_close_to_tell": 1}, "mean_difference": -0.015, "mean_absolute_difference_as_percent_of_the_mean_size": 3.0, "mean_absolute_difference_in_changes_between_members_as_percent_of_their_mean_size": null}}}]}